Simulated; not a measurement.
{"formula": "Mg2ScS3", "space_group": "P-3m1", "property": "plasma frequency and Fermi velocity", "method": {"name": "r²SCAN", "program": "The DFT code and BoltzTraP2 26.3.1", "known_error": "In our tests on 28 metals, its plasma frequencies missed the measured ones by 13% in the median and were mostly too high, most of all in the magnets Fe and FeSn, at 1.7 and 2.6 times the measured."}, "notes": ["BoltzTraP2 interpolated the bands from 598 irreducible k-points. The sums over the Fermi surface are at 300 K, without spin–orbit coupling. The plasma frequency is Drude's, unscreened. All electrons are taken to have one mean free path λ, which isn't calculated. Correlations that make electrons heavier are left out."], "structure": {"cell": {"a": 3.653, "c": 9.166}, "sites": [["Mg", "2d", "1/3", "2/3", 0.3355], ["Sc", "1a", 0, 0, 0], ["S", "1b", 0, 0, 0.5], ["S", "2d", "1/3", "2/3", 0.8278]], "relaxed_in": "r²SCAN", "starting_structure": "a calculated one from the Open Quantum Materials Database"}, "values": {"plasma_frequency_eV": 3.16, "rms_fermi_velocity_1e5_m_per_s": 5.05, "resistivity_times_mean_free_path_1e-16_ohm_m2": 25.2, "lowest_plasma_frequency_eV": 1.16, "highest_plasma_frequency_eV": 3.79, "resistivity_times_mean_free_path_along_best_axis_1e-16_ohm_m2": 17.5, "resistivity_times_mean_free_path_along_worst_axis_1e-16_ohm_m2": 195}, "ground_state": {"method": "r²SCAN", "program": "dft", "energy_above_hull_meV_per_atom": 62, "magnetic_order": "none"}, "notes_on_the_results": {"notes": ["The plasma frequency is 3.79 eV in the ab plane and 1.16 along c, with a root mean square of 3.16. On their own k-mesh, these sums have 0.27 states per eV and atom at the Fermi level.", "The resistivity times λ is 17.5 × 10⁻¹⁶ Ω m² in the ab plane and 195 along c, with a harmonic mean of 25.2."]}, "run_times": {"this_property": ["r²SCAN single point with band energies, 2 runs (6 atoms, 605 k-points): 9 s (bands at 91 k-points) and 10 s (bands at 202 k-points) on 4 vCPUs (AMD EPYC).", "r²SCAN single point with band energies, 3 runs (6 atoms, 605 k-points): from 7 s to 7 s (both of those: bands at 320 k-points) on 16 vCPUs (AMD EPYC), summing to 21 s.", "BoltzTraP2, band interpolation and Boltzmann transport, 3 runs (6 atoms, 2 bands): from 3 s (91 irreducible k-points) to 4 s (598 irreducible k-points) on 4 vCPUs (AMD EPYC), summing to 10 s.", "Together these used 7.5 vCPU-minutes."]}}